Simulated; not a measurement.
{"formula": "Ba3ScP3", "space_group": "P2_1/c", "property": "band gap under pressure", "method": {"name": "r²SCAN+rVV10, from cells of slightly less and more volume with the shape and atoms relaxed, at 0 K", "program": "dft", "known_error": "In our tests of r²SCAN on nine mostly stiff crystals without moments, the gap's dE/d ln V was on average 1.0 eV from the measured one and its dE/dP 7 meV per GPa, though a soft crystal's error per GPa can be many times that."}, "notes": ["The remaining notes are on the crystal's structure and ground state.", "The gap in r²SCAN+rVV10 is typically 20 to 30% too narrow, by our tests."], "caution": "Some of these results are doubtful; see the notes after them.", "values": {"gap_slope_with_pressure_meV_per_GPa": -17.2, "gap_slope_with_log_volume_eV": 0.67, "least_direct_gap_slope_with_log_volume_eV": 0.71, "hydrostatic_bulk_modulus_GPa": 39.1}, "structure": {"cell": {"a": 9.136, "b": 7.93, "c": 12.71, "beta": 95.85}, "sites": [["Ba", "4e", 0.0782, 0.1589, 0.1318], ["Ba", "4e", 0.3235, 0.7264, 0.7903], ["Ba", "4e", 0.3957, 0.2296, 0.9228], ["Sc", "4e", 0.1653, 0.5869, 0.0518], ["P", "4e", 0.0872, 0.0567, 0.3741], ["P", "4e", 0.2574, 0.6181, 0.5161], ["P", "4e", 0.3654, 0.0769, 0.6613]], "relaxed_in": "r²SCAN+rVV10", "starting_structure": "a calculated one from the Alexandria database"}, "ground_state": {"method": "r²SCAN+rVV10", "program": "dft", "energy_above_hull_meV_per_atom": 5, "band_gap_eV": 1.53, "magnetic_order": "none"}, "notes_on_the_results": {"notes": ["With 2% less and more volume (steps of 0.02 in ln V), and the shape and atoms relaxed, the pressure changes by +0.81 and −0.76 GPa, which is a bulk modulus of 39.1 GPa. Each 1% of volume changes a by 0.25%, b by 0.44% and c by 0.29%, and the angles too.", "The r²SCAN+rVV10 gap changes by −13 meV when squeezed and by +14 meV when stretched, so dE/d ln V is 0.67 eV and dE/dP is −17.2 meV per GPa.", "The least direct gap changes by −15 meV when squeezed and by +14 meV when stretched, so its dE/d ln V is 0.71 eV and its dE/dP is −18.2 meV per GPa.", "A slope of under 1 eV in the volume is within the method's error, so even its sign is unsure.", "The remaining notes are on the crystal's structure and ground state.", "The crystal lies 5 meV per atom above another structure of this formula, one built by analogy with a form of Ba₃InAs₃, in space group Pnma."]}, "run_times": {"this_property": ["r²SCAN+rVV10 relaxation in a fixed cell, 9 runs (28 atoms, 48 k-points): from 23 s (1 step) to 53 s (4 steps) on 16 vCPUs (AMD EPYC), summing to 6.3 min.", "r²SCAN+rVV10 single point with band energies, 3 runs (28 atoms, 12 k-points, bands at 35 k-points): 27 to 34 s each on 16 vCPUs (AMD EPYC), summing to 92 s.", "Together these used 2.1 vCPU-hours."]}}